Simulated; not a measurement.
{"formula": "Ag8GeS6", "space_group": "Pna2_1", "property": "relaxed structure and ground state", "method": {"name": "LDA", "program": "dft", "in_general": "The crystal is relaxed with density functional theory in a plane-wave PAW code, using LDA, the local density approximation, with spin. DFT starts from a learned potential's guess (PET-MAD or PET-OMat) where that lies near the starting structure, and from the starting structure too where the guess goes far. A few collinear magnetic orders are tried wherever a moment survives, and the relaxation keeps the starting symmetry unless such an order lowers it. All this is at 0 K, for perfectly ordered crystals, without zero-point energy, spin–orbit coupling, a Hubbard U or long-range dispersion forces.", "caveats": ["Its PAW files were made for PBE, and in tests two programs' LDA formation energies typically differed by 0.01 eV per atom, and by 0.02 in oxides."]}, "structure": {"cell": {"a": 14.713, "b": 7.243, "c": 10.357}, "sites": [["Ag", "4a", 0.0089, 0.0321, 0], ["Ag", "4a", 0.0645, 0.2422, 0.216], ["Ag", "4a", 0.0642, 0.5883, 0.8914], ["Ag", "4a", 0.0913, 0.6141, 0.5821], ["Ag", "4a", 0.1337, 0.2943, 0.7474], ["Ag", "4a", 0.2192, 0.0091, 0.9564], ["Ag", "4a", 0.2308, 0.8808, 0.5651], ["Ag", "4a", 0.2398, 0.6529, 0.7872], ["Ge", "4a", 0.1234, 0.7367, 0.2287], ["S", "4a", 0.0018, 0.7293, 0.1039], ["S", "4a", 0.1126, 0.851, 0.7481], ["S", "4a", 0.1188, 0.2829, -0.0164], ["S", "4a", 0.121, 0.4977, 0.3619], ["S", "4a", 0.1292, 0.9828, 0.3564], ["S", "4a", 0.2423, 0.7331, 0.0999]], "relaxed_in": "LDA", "starting_structure": "a measured one from the Crystallography Open Database", "before_relaxation": {"space_group": "Pna2_1", "cell": {"a": 15.149, "b": 7.476, "c": 10.589}, "sites": [["Ag", "4a", 0.0169, 0.0104, 0], ["Ag", "4a", 0.0622, 0.2257, 0.2348], ["Ag", "4a", 0.0677, 0.5617, 0.9165], ["Ag", "4a", 0.0813, 0.5908, 0.5939], ["Ag", "4a", 0.127, 0.2231, 0.7741], ["Ag", "4a", 0.2237, 0, 0.9797], ["Ag", "4a", 0.2273, 0.8842, 0.5822], ["Ag", "4a", 0.2412, 0.6277, 0.8034], ["Ge", "4a", 0.1243, 0.7285, 0.2495], ["S", "4a", 0.0046, 0.73, 0.1295], ["S", "4a", 0.1136, 0.8131, 0.763], ["S", "4a", 0.1224, 0.2668, 0.009], ["S", "4a", 0.1225, 0.49, 0.3725], ["S", "4a", 0.1274, 0.9684, 0.3741], ["S", "4a", 0.2418, 0.7335, 0.1275]]}}, "values": {"volume_Å3_per_atom": 18.4, "density_g_per_cm3": 6.79, "formation_energy_eV_per_atom": -0.133, "band_gap_eV": 0.52, "least_direct_gap_eV": 0.52, "magnetic_order": "none"}, "measured": ["Measured at an unlisted temperature: a = 15.149 Å, b = 7.476 Å and c = 10.589 Å (Eulenberger, Monatshefte für Chemie - Chemical Monthly, 1977; COD 9009692). The relaxed volume is 8.0% smaller. In the measured cell, the relaxed fractional coordinates put the farthest atom 0.55 Å from its measured place. One Ag atom's nearest Ag in the measured crystal lies at 3.04 Å, and in the relaxed one those two lie 2.83 Å apart. Either the calculation or the measurement may be at fault, since published coordinates are often much less sure than the cell."], "notes_on_the_results": {"notes": ["Relaxed Ag₈GeS₆: space group Pna2_1, 60 atoms in the primitive cell, 18.40 Å³ per atom, 6.79 g/cm³", "Neighbours: Ag1 has 5 S (3 at 2.44 to 2.52 and 2 at 3.24 to 3.29 Å) and 3 Ag (1 at 2.83, 1 at 3.08 and 1 at 3.13 Å). Ag2 has 4 S at 2.53 to 2.71 Å and 4 Ag at 2.83 to 3.04 Å. Ag3 and Ag7 have 4 S at 2.47 to 2.81 Å and 3 Ag at 2.79 to 3.01 Å [AgS₄, with angles of 81 to 146°]. Ag4 has 3 S (1 at 2.45, 1 at 2.47 and 1 at 2.85 Å, the nearest two 150° apart) and 7 Ag at 2.82 to 3.23 Å [1 more S at 3.34 Å]. Ag5 has 4 S (3 at 2.42 to 2.49 and 1 at 3.23 Å) and 3 Ag (1 at 2.79, 1 at 2.95 and 1 at 3.06 Å) [AgS₄, all to one side, with angles of 82 to 134°]. Ag6 has 4 S (3 at 2.49 to 2.55 and 1 at 2.90 Å) and 5 Ag at 3.01 to 3.25 Å. Ag8 has 4 S (2 at 2.39 to 2.40 and 2 at 3.29 to 3.32 Å, the nearest two 171° apart) and 6 Ag at 2.83 to 3.13 Å [1 more S at 3.62 Å]. Ge has 4 S (1 at 2.20, 2 at 2.21 and 1 at 2.22 Å) [GeS₄ tetrahedron, angles 105 to 113°]. S1 and S5 have 1 Ge at 2.21 to 2.22 Å and 4 Ag at 2.40 to 2.85 Å. S2 has 9 Ag at 2.39 to 3.29 Å. S3 has 6 Ag at 2.44 to 2.55 Å. S4 has 1 Ge at 2.21 Å and 5 Ag (4 at 2.47 to 2.81 and 1 at 3.32 Å). S6 has 1 Ge at 2.20 Å and 4 Ag (3 at 2.42 to 2.61 and 1 at 3.29 Å). The shortest Ag–Ge distance is 3.60 Å.", "DFT ends in this structure both from the starting structure and from a learned potential's guess.", "Formation energy: −0.133 eV per atom, from fcc Ag (space group Fm-3m), Ge (space group Fd-3m) and orthorhombic S₈ (space group Fddd).", "Magnetism: no moments survive from a start with parallel spins.", "Band gap (LDA): 0.52 eV, direct, at Γ."]}, "run_times": {"this_calculation": ["The learned potential PET-MAD, first guess at the structure, which DFT may not use (60 atoms): 21 s on 4 vCPUs (AMD EPYC).", "LDA single point, 5 runs (60 atoms): from 37 s (36 k-points) to 97 s (64 k-points) on 16 vCPUs (AMD EPYC), summing to 4.6 min.", "LDA relaxation, 2 runs (60 atoms, 7 steps): 47 s (12 k-points) and 3.1 min (16 k-points) on 16 vCPUs.", "LDA single point with band energies, 2 runs (60 atoms, 24 k-points): 36 s (bands at 4 k-points) and 2.0 min (bands at 58 k-points) on 16 vCPUs (AMD EPYC).", "Together these used 3.0 vCPU-hours."]}}